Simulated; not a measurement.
{"formula": "Ti3GaCN", "space_group": "P-3m1", "property": "orbital make-up of the electronic states", "method": {"name": "r²SCAN, with Löwdin's projections of the states", "program": "our DFT code", "known_error": "In our tests on 61 crystals, our DFT code and VASP agreed within 0.05 eV on a centre and 1 point on a share nine times in ten, but another choice of orbitals often changes a share by 10 to 60% of itself, and typically moves a centre by 0.1 eV, or by 0.3 for an early metal's d and 0.7 for a metal's p."}, "notes": ["Our DFT code projects the states on free atoms' orbitals, made orthogonal by Löwdin's method, and our own script averages over energy, so counts and shares are approximate.", "A shell's centre is the mean energy of the middle 80% of its filled states, over all its element's atoms, and its marks are the means around their 10% and 90% points. Its count includes its share of the bonds, so a formally empty shell has one too.", "What a shell has below the lowest energy that is counted, as in the 2s bands of N, O and F, is left out, so its count can be short.", "Energies are from the Fermi level, and states are counted down to −12 eV, or −17 for Ga 4s. A shell may have gaps between its marks, so its centre is a mean and needn't be a level. Weight in a distant band can pull a mark far out, and the centre too.", "Densities of states are of both spins, and are converged to about 5%, except beside narrow peaks and in dips. Those at the Fermi level are averaged over about 0.1 eV, so beside a steep edge they take in its tail.", "The rest of the states lies in shells that aren't named, such as most elements' outer s, or in no orbital, as between the atoms. Most metals' empty p shells aren't projected on, so their neighbours' counts and shares take in part of that weight."], "values": {"filled_shells": {"Ti 3d": {"electrons_per_atom": 2.7, "centre_eV": -2.88, "lower_mark_eV": -6.7, "upper_mark_eV": -0.5}, "Ga 4s": {"electrons_per_atom": 1.2, "centre_eV": -6.12, "lower_mark_eV": -8.9, "upper_mark_eV": -2.8}, "Ga 4p": {"electrons_per_atom": 2.3, "centre_eV": -2.73, "lower_mark_eV": -7.2, "upper_mark_eV": -1.0}, "C 2p": {"electrons_per_atom": 3.3, "centre_eV": -3.37, "lower_mark_eV": -5.0, "upper_mark_eV": -2.0}, "N 2p": {"electrons_per_atom": 4.2, "centre_eV": -5.66, "lower_mark_eV": -7.1, "upper_mark_eV": -4.6}}, "states_at_the_fermi_level_per_eV_per_atom": 0.43, "mean_states_per_eV_per_atom_in_ranges_from_the_fermi_level": {"−1.5 to 0 eV": 0.37, "−0.3 to 0 eV": 0.4, "0 to 0.3 eV": 0.42, "0 to 1.5 eV": 0.52}, "shares_at_the_fermi_level_percent": {"Ti 3d": 86, "Ga 4p": 6, "N 2p": 4, "C 2p": 1, "Ga 4s": 1, "the rest": 3}, "states_at_the_fermi_level_per_eV_per_atom_of_its_element": {"Ti 3d": 0.74, "Ga 4s": 0.015, "Ga 4p": 0.15, "C 2p": 0.037, "N 2p": 0.091}}, "structure": {"cell": {"a": 3.05, "c": 18.082}, "sites": [["Ti", "1a", 0, 0, 0], ["Ti", "1b", 0, 0, 0.5], ["Ti", "2d", "1/3", "2/3", 0.1279], ["Ti", "2d", "1/3", "2/3", 0.3687], ["Ga", "2c", 0, 0, 0.2473], ["C", "2d", "1/3", "2/3", 0.5716], ["N", "2d", "1/3", "2/3", 0.9313]], "relaxed_in": "r²SCAN", "starting_structure": "a calculated one from the Open Quantum Materials Database"}, "ground_state": {"method": "r²SCAN", "program": "our DFT code", "energy_above_hull_meV_per_atom": 14, "magnetic_order": "none"}, "notes_on_the_results": {"notes": ["Within 1.5 eV of the Fermi level the density of states, per eV and atom and averaged over about 0.1 eV, is highest (0.95) at the upper end of that range. Within 1.5 eV of the Fermi level it is lowest (0.28) at −0.75 eV."]}, "run_times": {"this_property": ["Our DFT code, r²SCAN single point with density of states (12 atoms, 507 k-points, 2,500-point k-mesh for the density of states): 18 s on 16 vCPUs (AMD EPYC)."]}}